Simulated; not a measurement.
{"formula": "Ba2In2Se5", "space_group": "Pbca", "property": "relaxed structure and ground state", "method": {"name": "revPBE+D3", "program": "dft", "in_general": "The crystal is relaxed with density functional theory in a plane-wave PAW code, using revPBE+D3, with spin. That is revPBE, a GGA functional, with the D3(BJ) correction for dispersion forces. DFT starts from a learned potential's guess (PET-MAD or PET-OMat) where that lies near the starting structure, and from the starting structure too where the guess goes far. A few collinear magnetic orders are tried wherever a moment survives, and the relaxation keeps the starting symmetry unless such an order lowers it. All this is at 0 K, for perfectly ordered crystals, without zero-point energy, spin–orbit coupling or a Hubbard U."}, "structure": {"cell": {"a": 12.177, "b": 13.608, "c": 13.045}, "sites": [["Ba", "8c", 0.007, 0.1907, 0.0332], ["Ba", "8c", 0.2483, 0.6893, 0.7448], ["In", "8c", 0.0605, 0.5526, 0.1884], ["In", "8c", 0.2323, 0.0275, 0.4649], ["Se", "8c", 0.0005, 0.7296, 0.2132], ["Se", "8c", 0.068, 0.5767, 0.8978], ["Se", "8c", 0.084, 0.0267, 0.8739], ["Se", "8c", 0.2275, 0.0443, 0.1494], ["Se", "8c", 0.2439, 0.2144, 0.488]], "relaxed_in": "revPBE+D3", "starting_structure": "a measured one from the Crystallography Open Database", "before_relaxation": {"space_group": "Pbca", "cell": {"a": 12.225, "b": 13.657, "c": 13.182}, "sites": [["Ba", "8c", 0.0049, 0.1926, 0.0299], ["Ba", "8c", 0.2496, 0.6904, 0.744], ["In", "8c", 0.0602, 0.5511, 0.1957], ["In", "8c", 0.2281, 0.0267, 0.4651], ["Se", "8c", 0.0022, 0.7264, 0.2174], ["Se", "8c", 0.0675, 0.5734, 0.8928], ["Se", "8c", 0.0906, 0.0261, 0.876], ["Se", "8c", 0.2334, 0.0431, 0.1449], ["Se", "8c", 0.2403, 0.2113, 0.4874]]}}, "values": {"volume_Å3_per_atom": 30.02, "density_g_per_cm3": 5.53, "formation_energy_eV_per_atom": -1.278, "band_gap_eV": 1.5, "least_direct_gap_eV": 1.5, "magnetic_order": "none"}, "measured": ["Measured at an unlisted temperature: a = 12.225 Å, b = 13.657 Å and c = 13.182 Å (Eisenmann and Hofmann, Zeitschrift für anorganische und allgemeine Chemie 580, 151, 1990; COD 1539701). The relaxed volume is 1.8% smaller. In the measured cell, the relaxed fractional coordinates put every atom within 0.10 Å of its measured place."], "notes_on_the_results": {"notes": ["Relaxed Ba₂In₂Se₅: space group Pbca, 72 atoms in the primitive cell, 30.02 Å³ per atom, 5.53 g/cm³", "Neighbours: Ba1 has 8 Se at 3.19 to 3.67 Å [BaSe₈ triangular dodecahedron]. Ba2 has 8 Se at 3.24 to 3.84 Å [1 more Se at 4.58 Å]. In1 and In2 have 4 Se at 2.54 to 2.67 Å [InSe₄, with angles of 93 to 128°]. Se1 and Se5 have 1 In at 2.54 to 2.57 Å and 4 Ba at 3.22 to 3.43 Å. Se2 has 2 In at 2.60 and 2.61 Å (104° apart) and 2 Ba at 3.34 and 3.41 Å. Se3 and Se4 have 2 In at 2.63 to 2.67 Å (91 to 113° apart) and 3 Ba at 3.19 to 3.84 Å. The shortest In–In distance is 3.75 Å.", "Formation energy: −1.278 eV per atom, from bcc Ba (space group Im-3m), fcc In (space group Fm-3m, not its usual form) and trigonal Se (space group P3_121).", "Magnetism: no moments survive from a start with parallel spins.", "Band gap (revPBE+D3): 1.50 eV, direct, at Γ."]}, "run_times": {"this_calculation": ["The learned potential PET-MAD, first guess at the structure, which DFT may not use (72 atoms): 16 s on 4 vCPUs (Intel Xeon).", "revPBE+D3 single point, 2 runs (72 atoms): 39 s (4 k-points, spin-polarised) and 56 s (3×3×3 k-mesh) on 16 vCPUs (AMD EPYC).", "revPBE+D3 relaxation (72 atoms, 4 k-points, 6 steps): 40 s on 16 vCPUs (AMD EPYC).", "revPBE+D3 single point with band energies, 2 runs (72 atoms, 4 k-points): 31 s (bands at 5 k-points) and 2.5 min (bands at 42 k-points) on 16 vCPUs (AMD EPYC).", "s-dftd3, D3 dispersion energies at several volumes (72 atoms): 1 s on 4 vCPUs (AMD EPYC).", "Together these used 85 vCPU-minutes."]}}